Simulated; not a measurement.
{"material": "amorphous SiO₂/largely crystalline HfO₂ with an oxide layer of 75% Nb and 25% Sr", "family": "dipole layers between amorphous silica and largely crystalline hafnia", "design": {"dopant": "Sr", "codopant": "Nb", "share": 75}, "added_cations_1e14_per_cm2": {"Nb": 5.44, "Sr": 1.81}, "method": "Learned potentials made this structure. NEP89 quenched the two films, and PET-MAD relaxed them, and then, with every mass set to 25 u, melted the middle of the stack at 5000 K, held it at 3200 K for 4.5 ps, cooled it to 1400 K in 9 ps and then to 100 K, and relaxed it. r²SCAN at 500 eV (PAW, Γ point, dipole correction) then relaxed it for up to 12 steps, towards 0.12 eV/Å. Atoms tagged 0 stayed where the potentials put them, and those tagged 2 moved as one body. The undoped stacks' and crystalline oxides' values were calculated beforehand in the DFT code, with the same PAW files. A threshold shift is the vacuum step of a blank, which is the same stack with a layer of HfO₂, less this stack's.", "check_against_measurements": "This method missed its check: for six elements, differences between mean shifts were 0.32 V off, where 0.25 was allowed and predicting no change gives 0.44. That supports a large change's direction, and not its size. The other quantities are unchecked. No measured shift was compared for Nb. Measured with Sr alone, in other stacks: the most negative of five caps of unknown dose (Kirsch et al., Applied Physics Letters, 2008), whose shifts were 0.25 to 0.6 V in size (Sivasubramani et al., VLSI Symposium 2007).", "limits": "There is no silicon channel, gate metal or fixed charge, and the layer was put at the interface by hand. The potentials have no explicit long-range electrostatics. PET-MAD's energies favour large dipoles more than r²SCAN's do, so it probably exaggerates differences between layers. The slab's free faces can set its gap. The melt's height is fixed by an assumed volume for each oxide, which the added thickness mostly repeats.", "note": "This is one small glass. Its step scatters from glass to glass by 0.6 to 1.2 V, depending on the layer, so only the mean of many is a prediction. A state's shares are as the DFT code divides it among the atoms, and another division would give other shares.", "zero_of_the_shifts": "The blank only adds HfO₂ to HfO₂, which should shift nothing, yet its vacuum step lies 0.26 ± 0.05 V from that of the stack with no layer, for an unknown cause. So the zero of these shifts is unsure by about that much, and those from the blank were mostly more negative than the measured ones.", "threshold_shift_of_all_cells_V": {"mean": -0.516, "standard_error": 0.071, "cells": 128, "mean_from_the_stack_with_no_layer": -0.252}, "r2SCAN": {"vacuum_step_hafnia_less_silica_eV": -1.089, "slab_gap_eV": 3.514, "highest_filled_state_shares": {"O": 0.94, "Si": 0.04, "Hf": 0.0, "Nb": 0.01, "Sr": 0.01}, "lowest_empty_state_shares": {"O": 0.32, "Si": 0.03, "Hf": 0.01, "Nb": 0.65, "Sr": 0.0}, "threshold_shift_V": -0.201, "largest_force_left_eV_per_angstrom": 0.107, "dopants": {"Nb": {"effective_coordination_number": 4.44, "oxygen_bond_angstrom": 1.908, "share_of_its_oxygens_on_Si": 0.29, "share_of_its_oxygens_on_Hf": 0.54}, "Sr": {"effective_coordination_number": 4.71, "oxygen_bond_angstrom": 2.538, "share_of_its_oxygens_on_Si": 0.18, "share_of_its_oxygens_on_Hf": 0.45}}, "Si_O_Si_bridges": 43, "oxygens_on_one_Si": 10, "O_O_bonds": 0}, "structure_from_the_learned_potentials": {"cell_angstrom": [10.5, 10.5, 30.0], "elements": "O Si O Si O O O Si Si Si Si O O O O O O O Si O O O O O O O O Si Si O O O Si Si Si Si O O O O O Si O Si Si O O Si O O O Si Si Si O O Si O O O O O O O O O O Si Si O O Si O O O Hf Hf O O O O Hf Hf O O Hf O O O Hf Hf O Hf O O O O O O Hf Hf Hf O Hf Hf O O O O O O O O O Hf Hf Hf O O O O Hf Hf O O O Hf O O Hf O Hf Hf O Hf O O O O Hf O O O O O O Nb O O O O O Nb O O Sr O Nb O O Sr O Nb O Nb Nb O O O", "tags": "0001110010001000011100110010001011000011000011100001111111001111101111101221112211222212211111211122221112111111111222212222221111212121221222221111111111111111111111111", "positions_angstrom": [[5.39, 8.342, 5.962], [2.246, 3.444, 6.046], [2.34, 6.485, 8.03], [9.253, 7.53, 16.198], [9.085, 5.364, 10.771], [3.54, 8.614, 12.889], [1.194, 2.421, 5.328], [0.856, 8.887, 6.544], [7.752, 4.685, 10.181], [4.861, 2.137, 6.66], [2.404, 6.354, 6.401], [0.125, 1.775, 7.654], [10.3, 7.831, 12.357], [1.341, 10.381, 6.107], [5.27, 7.155, 8.278], [6.27, 3.005, 6.672], [5.158, 4.375, 8.521], [3.077, 3.743, 9.861], [0.57, 8.762, 11.275], [5.549, 6.526, 13.081], [3.773, 2.955, 5.754], [7.704, 4.504, 8.556], [7.983, 7.148, 13.576], [3.898, 5.284, 11.718], [3.962, 6.274, 6.032], [1.108, 8.76, 8.142], [1.876, 8.09, 10.51], [6.443, 4.4, 7.525], [5.823, 9.786, 6.576], [7.312, 9.922, 5.987], [7.706, 0.011, 10.631], [1.628, 7.661, 5.806], [5.47, 5.318, 12.053], [6.47, 2.714, 11.674], [0.986, 2.712, 8.634], [5.941, 8.342, 9.133], [6.418, 5.698, 6.533], [5.719, 9.681, 8.204], [9.354, 2.896, 14.773], [9.876, 8.289, 14.87], [4.353, 1.982, 8.212], [0.433, 1.247, 6.15], [5.031, 0.62, 6.102], [8.786, 10.09, 6.54], [9.14, 8.247, 13.422], [4.98, 8.562, 10.438], [5.906, 9.664, 12.508], [1.553, 7.498, 9.044], [9.752, 8.802, 6.277], [9.444, 0.815, 5.688], [1.853, 4.984, 5.711], [2.711, 4.273, 11.354], [0.087, 5.219, 10.21], [4.44, 9.32, 11.816], [9.935, 9.202, 10.202], [1.143, 10.042, 12.031], [7.282, 10.407, 12.192], [5.288, 2.527, 10.581], [0.121, 3.906, 9.281], [8.699, 10.322, 8.155], [7.543, 8.232, 9.407], [6.449, 5.501, 10.758], [5.967, 3.876, 12.718], [0.258, 6.566, 9.363], [1.418, 1.718, 9.914], [2.088, 3.343, 7.645], [1.278, 5.034, 11.312], [8.507, 9.563, 9.57], [4.471, 3.147, 9.312], [7.75, 3.198, 10.837], [6.947, 1.475, 12.625], [5.295, 6.881, 6.676], [9.792, 6.002, 16.297], [7.854, 0.564, 24.668], [7.526, 9.314, 22.854], [6.971, 5.822, 20.32], [2.991, 2.873, 16.446], [0.87, 7.527, 21.033], [10.295, 0.568, 24.617], [4.998, 9.32, 22.658], [1.243, 3.83, 15.774], [2.972, 0.193, 18.568], [1.164, 4.064, 23.143], [2.603, 4.062, 24.669], [5.044, 7.568, 24.616], [9.0, 5.814, 24.243], [0.982, 4.228, 20.911], [7.854, 4.064, 24.672], [2.277, 2.314, 22.855], [0.05, 2.406, 20.502], [7.353, 9.301, 20.085], [6.386, 0.02, 15.841], [5.91, 4.403, 17.389], [6.554, 0.428, 20.984], [2.604, 0.563, 24.669], [10.364, 0.466, 15.834], [1.051, 0.735, 21.034], [0.899, 10.28, 18.487], [7.526, 2.315, 22.856], [3.749, 5.813, 24.244], [3.75, 9.312, 24.243], [6.414, 4.065, 23.144], [7.515, 9.559, 18.063], [10.122, 6.025, 20.427], [0.569, 9.408, 20.377], [2.276, 9.314, 22.855], [3.625, 6.635, 20.212], [6.258, 7.68, 21.061], [3.633, 0.277, 11.44], [8.657, 4.823, 19.731], [8.588, 7.338, 20.313], [3.84, 3.568, 20.18], [7.807, 4.092, 17.071], [2.593, 9.191, 19.944], [5.364, 2.31, 20.47], [1.163, 0.564, 23.144], [9.0, 2.314, 24.245], [10.295, 4.069, 24.613], [10.249, 2.321, 22.659], [5.4, 8.952, 19.081], [7.855, 7.564, 24.668], [1.164, 7.564, 23.141], [8.999, 9.314, 24.244], [2.604, 7.562, 24.667], [10.248, 9.323, 22.657], [10.248, 5.822, 22.658], [4.288, 8.412, 20.612], [6.145, 5.315, 15.506], [6.376, 4.1, 21.114], [2.711, 5.007, 19.648], [2.276, 5.812, 22.854], [9.565, 10.289, 17.627], [6.414, 7.564, 23.143], [4.18, 0.829, 19.932], [6.413, 0.563, 23.142], [5.962, 5.9, 18.676], [7.527, 5.813, 22.857], [10.295, 7.569, 24.614], [4.009, 9.93, 17.046], [3.749, 2.313, 24.245], [4.999, 2.319, 22.66], [5.044, 4.068, 24.616], [5.045, 0.565, 24.615], [4.998, 5.822, 22.659], [8.373, 1.449, 17.388], [7.619, 7.68, 16.167], [8.465, 2.94, 18.467], [0.62, 1.715, 12.985], [1.919, 6.82, 16.013], [0.842, 5.843, 18.772], [9.254, 10.005, 19.79], [8.64, 2.21, 20.267], [5.867, 9.277, 16.957], [9.859, 8.336, 17.428], [10.381, 2.972, 18.573], [7.122, 2.26, 15.165], [4.945, 3.026, 16.273], [0.383, 1.977, 14.827], [5.132, 7.998, 15.628], [2.496, 2.011, 18.067], [2.635, 9.028, 14.97], [2.94, 4.748, 17.639], [1.99, 1.23, 11.643], [8.485, 9.717, 13.042], [1.085, 5.499, 16.802], [6.39, 6.904, 14.725], [2.366, 1.502, 15.184], [2.728, 2.937, 12.258], [6.348, 2.904, 18.779]]}, "structure_after_r2SCAN": {"cell_angstrom": [10.5, 10.5, 30.0], "elements": "O Si O Si O O O Si Si Si Si O O O O O O O Si O O O O O O O O Si Si O O O Si Si Si Si O O O O O Si O Si Si O O Si O O O Si Si Si O O Si O O O O O O O O O O Si Si O O Si O O O Hf Hf O O O O Hf Hf O O Hf O O O Hf Hf O Hf O O O O O O Hf Hf Hf O Hf Hf O O O O O O O O O Hf Hf Hf O O O O Hf Hf O O O Hf O O Hf O Hf Hf O Hf O O O O Hf O O O O O O Nb O O O O O Nb O O Sr O Nb O O Sr O Nb O Nb Nb O O O", "tags": "0001110010001000011100110010001011000011000011100001111111001111101111101221112211222212211111211122221112111111111222212222221111212121221222221111111111111111111111111", "positions_angstrom": [[5.39, 8.342, 5.962], [2.246, 3.444, 6.046], [2.34, 6.485, 8.03], [9.619, 7.763, 16.277], [9.113, 5.368, 10.775], [3.642, 8.713, 12.957], [1.194, 2.421, 5.328], [0.856, 8.887, 6.544], [7.77, 4.707, 10.186], [4.861, 2.137, 6.66], [2.404, 6.354, 6.401], [0.125, 1.775, 7.654], [10.437, 7.921, 12.381], [1.341, 10.381, 6.107], [5.27, 7.155, 8.278], [6.27, 3.005, 6.672], [5.158, 4.375, 8.521], [3.146, 3.851, 9.863], [0.614, 8.789, 11.208], [5.722, 6.5, 13.244], [3.773, 2.955, 5.754], [7.704, 4.504, 8.556], [8.188, 7.269, 13.661], [3.964, 5.377, 11.793], [3.962, 6.274, 6.032], [1.108, 8.76, 8.142], [1.919, 8.069, 10.497], [6.443, 4.4, 7.525], [5.823, 9.786, 6.576], [7.312, 9.922, 5.987], [7.764, 0.01, 10.638], [1.628, 7.661, 5.806], [5.541, 5.366, 12.139], [6.491, 2.729, 11.686], [0.986, 2.712, 8.634], [5.941, 8.342, 9.133], [6.418, 5.698, 6.533], [5.719, 9.681, 8.204], [9.933, 3.102, 14.866], [10.107, 8.486, 14.882], [4.353, 1.982, 8.212], [0.433, 1.247, 6.15], [5.031, 0.62, 6.102], [8.786, 10.09, 6.54], [9.331, 8.384, 13.472], [5.03, 8.56, 10.47], [6.039, 9.651, 12.53], [1.553, 7.498, 9.044], [9.752, 8.802, 6.277], [9.444, 0.815, 5.688], [1.853, 4.984, 5.711], [2.786, 4.372, 11.356], [0.114, 5.223, 10.207], [4.559, 9.341, 11.854], [9.926, 9.108, 10.157], [1.167, 10.173, 11.745], [7.388, 10.449, 12.215], [5.315, 2.535, 10.583], [0.121, 3.906, 9.281], [8.699, 10.322, 8.155], [7.541, 8.228, 9.384], [6.489, 5.534, 10.806], [6.006, 3.887, 12.74], [0.258, 6.565, 9.347], [1.542, 1.785, 9.891], [2.088, 3.343, 7.645], [1.323, 5.081, 11.294], [8.513, 9.544, 9.56], [4.487, 3.152, 9.318], [7.767, 3.221, 10.843], [7.02, 1.507, 12.631], [5.295, 6.881, 6.676], [10.263, 6.268, 16.418], [8.592, 0.904, 24.703], [8.264, 9.654, 22.89], [7.625, 6.156, 20.391], [3.503, 3.213, 16.619], [1.549, 7.849, 21.082], [11.033, 0.909, 24.652], [5.735, 9.66, 22.694], [1.796, 4.173, 15.87], [3.605, 0.529, 18.673], [1.901, 4.404, 23.178], [3.341, 4.403, 24.705], [5.782, 7.909, 24.652], [9.738, 6.154, 24.278], [1.723, 4.574, 20.942], [8.592, 4.404, 24.707], [3.014, 2.654, 22.891], [0.825, 2.75, 20.476], [8.013, 9.626, 20.133], [7.013, 0.287, 15.889], [6.378, 4.593, 17.617], [7.243, 0.769, 21.022], [3.342, 0.903, 24.705], [10.97, 0.642, 15.907], [1.766, 1.05, 21.059], [1.527, 10.563, 18.516], [8.264, 2.655, 22.891], [4.486, 6.153, 24.28], [4.487, 9.652, 24.278], [7.151, 4.406, 23.18], [8.123, 9.908, 18.115], [10.781, 6.365, 20.491], [1.229, 9.726, 20.431], [3.014, 9.654, 22.89], [4.299, 7.025, 20.303], [6.926, 8.028, 21.103], [3.81, 0.318, 11.451], [9.302, 5.186, 19.753], [9.263, 7.683, 20.387], [4.614, 3.981, 20.042], [8.27, 4.359, 17.136], [3.226, 9.47, 19.949], [6.006, 2.618, 20.543], [1.9, 0.904, 23.179], [9.738, 2.655, 24.28], [11.033, 4.409, 24.649], [10.987, 2.661, 22.694], [6.033, 9.304, 19.136], [8.592, 7.904, 24.704], [1.902, 7.904, 23.177], [9.737, 9.654, 24.279], [3.342, 7.903, 24.703], [10.986, 9.663, 22.693], [10.985, 6.163, 22.693], [4.95, 8.818, 20.691], [6.451, 5.552, 15.733], [7.082, 4.408, 21.157], [3.384, 5.422, 19.686], [3.014, 6.153, 22.89], [10.164, 10.563, 17.705], [7.151, 7.904, 23.179], [4.769, 1.123, 20.118], [7.151, 0.904, 23.178], [6.591, 6.184, 18.783], [8.264, 6.153, 22.892], [11.033, 7.909, 24.649], [4.65, 10.302, 17.145], [4.487, 2.653, 24.28], [5.736, 2.66, 22.696], [5.782, 4.408, 24.651], [5.782, 0.906, 24.651], [5.735, 6.163, 22.695], [9.097, 1.801, 17.454], [7.967, 7.884, 16.29], [9.144, 3.318, 18.504], [1.061, 1.579, 13.182], [2.396, 7.16, 16.051], [1.486, 6.223, 18.832], [9.903, 10.307, 19.846], [9.429, 2.544, 20.288], [6.483, 9.559, 17.014], [10.324, 8.617, 17.425], [11.052, 3.447, 18.58], [7.65, 2.572, 15.251], [5.462, 3.194, 16.466], [0.958, 2.168, 14.943], [5.547, 8.345, 15.662], [3.033, 2.357, 18.268], [3.156, 9.358, 15.16], [3.568, 5.12, 17.684], [2.177, 1.26, 11.609], [8.624, 9.817, 13.056], [1.593, 5.839, 16.863], [6.639, 7.072, 14.82], [2.91, 1.811, 15.359], [2.808, 3.022, 12.228], [7.038, 3.092, 18.883]]}, "run_times": ["melt and quench of 2 cells with the learned potential PET-MAD, 64 runs (169 atoms): 2,205 to 4,944 s each on 4 vCPUs (AMD EPYC, Intel Xeon).", "r²SCAN relaxation, 128 runs (169 atoms): 111 to 1,099 s each on 16 vCPUs (AMD EPYC, Intel Xeon).", "HSE06 single point, 4 runs (169 atoms): 455 to 618 s each on 16 vCPUs (AMD EPYC)."]}